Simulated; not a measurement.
{"material": "Hf0.5Zr0.5O2 with Gd on 12.5% of the cation sites and compensating vacancies on 3.12% of the O sites, as a (001) film at 0% biaxial strain", "wanted": "its permittivity, stiffness and piezoelectric constants", "series": ["Hf0.5Zr0.5O2 with 2n Gd on cation sites and n anion vacancies, in a cell of 32 formula units, as a (001) film at 0% strain: the number n changes", "Hf0.5Zr0.5O2 with 4 X on cation sites and 2 anion vacancies, in a cell of 32 formula units, as a (001) film at 0% strain: the element X changes", "Fluorite oxides with 4 Gd on cation sites and 2 anion vacancies, in a cell of 32 formula units, as a (001) film at 0% strain: the host changes", "Hf0.5Zr0.5O2 with 4 Gd on cation sites and 2 anion vacancies, in a cell of 32 formula units, as a (001) film: the strain changes"], "method": "Plane-wave PAW DFT in our DFT code, at 0 K, in a neutral periodic cell of 32 formula units, Hf14Zr14Gd4O62, with a smooth cutoff centred at 570 eV (510 in HSE06). Structures were searched with the learned potential PET-MAD, and relaxed on the forces of r²SCAN+rVV10. The cations are in one fixed quasi-random arrangement. Vacancies and guest anions are on the lowest sites that a search of each stress-free phase found. The search for the tetragonal phase leans against forms in which Hf and Zr lose their eighth bond, so such a form can lie lower. The film is a bulk cell with no surfaces, whose plane is held at this strain from the same composition's stress-free polar phase (positive is tensile). It can stretch and shear out of that plane. The other phases are clamped to that plane, each in the lowest of the orientations that fit it best. One that wasn't found may last in an orientation that fits less well. The 4f shell of Gd is held in the core. Values in r²SCAN, PBEsol and LDA are each relaxed again in that functional, on its own lattice. Gaps are between the last filled and the first empty level on four k-points that include Γ, after a search for lower electronic states, and HSE06's are on the r²SCAN+rVV10 structures. Optical permittivities and Born charges are by perturbation theory, on k-points that our DFT code refines. The ions' harmonic response, the stiffness and the Berry phases are by finite differences on the k-point (¼, ¼, ¼).", "definitions": "Permittivities are relative and at fixed strain, stiffnesses are at fixed field, and piezoelectric constants are the proper ones. All are those of one domain, with no part from moving walls, hopping defects or a change of phase. Axes 1, 2 and 3 are x, y and z, which lie along or near each cell's a, b and c. In the polar phase a is the long axis, and c points along the polarisation as counted from the fluorite structure. The tetragonal phase has a cell like the fluorite's, and its fourfold axis is that of its largest shift, which is usually a. d33f is along the normal of the film, with the plane across it clamped. A mean is a third of the trace. Stiffnesses are the slopes of the stress in the strained state, and C13 is that of σ3. The effective polar frequency is that at which one vibration with all the Born charges' strength would give the ions' part of the permittivity. The shifts are means along axis 3, for a field or a strain along it, and linearity is tested only there. Coordinations are Hoppe's effective ones.", "known_errors": ["Mean errors of r²SCAN+rVV10 against measurements at room temperature, with marks that were set beforehand: monoclinic and polar fluorites' static permittivity, 17% on 4 values (mark 25%); bulk yttria-stabilised zirconia's static permittivity, 21% on 4 values (mark 20%) and 44% on 1 change with doping, which misses; doped tetragonal and cubic films' static permittivity, 41% on 6 values (mark 25%), which misses; yttria-stabilised zirconia's optical permittivity, 9% on 1 value (mark 10%).", "For HfO2 and its alloys alone, the sizes were off by these amounts: static permittivity −31 to +145% (8 values).", "For ZrO2 and its alloys alone, the sizes were off by these amounts: static permittivity −11 to +27% (6 values); optical permittivity +9% (1 value).", "Laboratories differ by up to about half on these permittivities. Stiffnesses, piezoelectric constants, strained films and uncompensated vacancies weren't checked against measurements.", "Against denser k-meshes, in one or two doped cells, the semilocal permittivities, stiffnesses and e33 moved by 0.2% at most, and the shears' e by under 2%, but the one k-point splits tetragonal HfO2's two equal principal values by up to 6%.", "In 16 polar cells VASP, along our DFT code's patterns of shifts, differed on average by 2.9% in the ions' part of ε33, 3.7% in e33 and 0.6% in C33.", "In 3 doped hafnias, the standard deviation between two or three quasi-random arrangements was 0 to 2% in the monoclinic phase's mean static permittivity, 1 to 5% in the polar one's, 18 to 39% in the tetragonal one's and 7 to 43% in e33.", "In 5 doped zirconias, the standard deviation between two or three quasi-random arrangements was 0 to 1% in the monoclinic phase's mean static permittivity, 1 to 10% in the polar one's, 2 to 7% in the tetragonal one's and 3 to 32% in e33."], "doubts": ["Some of these results are doubtful; see the notes after them."], "phases": {"polar orthorhombic (Pca2₁)": {"mean_static_permittivity": {"r²SCAN+rVV10": 24.0, "r²SCAN": 24.6, "PBEsol": 25.6, "LDA": 24.2}, "static_permittivity_normal_to_the_film": {"r²SCAN+rVV10": 27.2, "r²SCAN": 27.8, "PBEsol": 28.9, "LDA": 27.1}, "static_permittivity_11_22_33": {"r²SCAN+rVV10": [20.6, 24.1, 27.2], "r²SCAN": [20.9, 25.0, 27.8], "PBEsol": [21.9, 26.0, 28.9], "LDA": [20.8, 24.8, 27.1]}, "mean_optical_permittivity": {"r²SCAN+rVV10": 4.76, "r²SCAN": 4.73, "PBEsol": 5.17, "LDA": 5.17}, "e33_C_per_m2": {"r²SCAN+rVV10": -0.87, "r²SCAN": -0.71, "PBEsol": -0.76, "LDA": -1.0}, "e31_C_per_m2": {"r²SCAN+rVV10": -0.22, "r²SCAN": -0.48, "PBEsol": -0.06, "LDA": 0.04}, "e32_C_per_m2": {"r²SCAN+rVV10": -1.16, "r²SCAN": -1.13, "PBEsol": -1.05, "LDA": -1.07}, "e15_C_per_m2": {"r²SCAN+rVV10": 0.2, "r²SCAN": 0.11, "PBEsol": 0.22, "LDA": 0.23}, "e24_C_per_m2": {"r²SCAN+rVV10": 0.69, "r²SCAN": 0.66, "PBEsol": 0.73, "LDA": 0.81}, "d33f_pm_per_V": {"r²SCAN+rVV10": -2.19, "r²SCAN": -1.76, "PBEsol": -1.92, "LDA": -2.53}, "C11_C22_C33_GPa": {"r²SCAN+rVV10": [333, 374, 377], "r²SCAN": [318, 369, 375], "PBEsol": [318, 361, 364], "LDA": [357, 385, 386]}, "C23_C13_C12_GPa": {"r²SCAN+rVV10": [132, 117, 145], "r²SCAN": [129, 108, 135], "PBEsol": [129, 114, 139], "LDA": [141, 135, 158]}, "C44_C55_C66_GPa": {"r²SCAN+rVV10": [76, 63, 100], "r²SCAN": [75, 59, 97], "PBEsol": [71, 58, 94], "LDA": [73, 70, 100]}, "gap_eV": {"r²SCAN+rVV10": 4.16, "r²SCAN": 4.2, "PBEsol": 3.74, "LDA": 3.72, "HSE06": 5.29}, "lattice_constants_A": {"r²SCAN+rVV10": [5.267, 5.087, 5.138], "r²SCAN": [5.285, 5.098, 5.152], "PBEsol": [5.257, 5.08, 5.129], "LDA": [5.206, 5.044, 5.088]}, "what_explains_them_in_r²SCAN+rVV10": {"angles_deg": [89.4, 89.9, 90.0], "volume_per_cation_site_A3": 34.42, "density_g_per_cm3": 8.137, "by_element": {"Gd": {"coordination": 6.8, "bond_A": 2.32, "bader_charge_e": 2.21, "mean_born_charge_e": 4.01, "shift_against_O_pm_per_MV_per_cm": 1.14, "shift_against_O_pm_per_percent_of_strain": -1.33}, "Hf": {"coordination": 6.5, "bond_A": 2.122, "bader_charge_e": 2.72, "mean_born_charge_e": 5.17, "shift_against_O_pm_per_MV_per_cm": 1.01, "shift_against_O_pm_per_percent_of_strain": -0.74}, "Zr": {"coordination": 6.6, "bond_A": 2.144, "bader_charge_e": 2.68, "mean_born_charge_e": 5.28, "shift_against_O_pm_per_MV_per_cm": 0.98, "shift_against_O_pm_per_percent_of_strain": -0.64}, "O": {"coordination": 3.3, "bond_A": 2.146, "bader_charge_e": -1.36, "mean_born_charge_e": -2.62}}, "mean_stress_in_the_plane_GPa": 0.0, "anions'_mean_polar_shift_A": 0.24, "vacancies'_and_guest_anions'_sites": [{"what": "anion vacancy", "bonded_sites": ["Gd", "Hf", "Zr"], "nearest_dopant_A": 2.0, "nearest_vacancy_A": 5.9}, {"what": "anion vacancy", "bonded_sites": ["Hf", "Hf", "Zr"], "nearest_dopant_A": 3.5, "nearest_vacancy_A": 5.9}], "effective_polar_frequency_per_cm": 287, "ions'_part_of_the_permittivity_33": {"linear": 22.5, "between fields of ±1 MV/cm": 22.5}, "with_the_ions_clamped": {"e33_C_per_m2": 0.51, "C33_GPa": 419}, "ions'_part_of_e33_C_per_m2": {"linear": -1.38, "between strains of ±0.5%": -1.39}}}, "tetragonal (P4₂/nmc)": {"orientation": "It has its fourfold axis in the film's plane.", "mean_static_permittivity": {"r²SCAN+rVV10": 31.3, "r²SCAN": 31.1, "PBEsol": 32.2, "LDA": 29.4}, "static_permittivity_normal_to_the_film": {"r²SCAN+rVV10": 30.9, "r²SCAN": 32.2, "PBEsol": 32.1, "LDA": 28.5}, "static_permittivity's_principal_values": {"r²SCAN+rVV10": [26.7, 30.3, 36.9], "r²SCAN": [27.6, 30.2, 35.4], "PBEsol": [28.5, 31.9, 36.3], "LDA": [26.9, 29.6, 31.8]}, "mean_optical_permittivity": {"r²SCAN+rVV10": 4.82, "r²SCAN": 4.79, "PBEsol": 5.24, "LDA": 5.24}, "gap_eV": {"r²SCAN+rVV10": 4.32, "r²SCAN": 4.35, "PBEsol": 3.8, "LDA": 3.77, "HSE06": 5.47}, "lattice_constants_A": {"r²SCAN+rVV10": [5.267, 5.087, 5.104], "r²SCAN": [5.285, 5.098, 5.117], "PBEsol": [5.257, 5.08, 5.094], "LDA": [5.206, 5.044, 5.051]}, "share_of_Hf_and_Zr_with_eight_bonds_of_those_that_vacancies_allow": {"r²SCAN+rVV10": 0.52, "r²SCAN": 0.48, "PBEsol": 0.52, "LDA": 0.52}, "what_explains_them_in_r²SCAN+rVV10": {"angles_deg": [89.2, 90.7, 90.0], "volume_per_cation_site_A3": 34.19, "density_g_per_cm3": 8.192, "by_element": {"Gd": {"coordination": 7.4, "bond_A": 2.354, "bader_charge_e": 2.22, "mean_born_charge_e": 4.05, "shift_against_O_pm_per_MV_per_cm": 0.99}, "Hf": {"coordination": 6.6, "bond_A": 2.135, "bader_charge_e": 2.73, "mean_born_charge_e": 5.24, "shift_against_O_pm_per_MV_per_cm": 1.0}, "Zr": {"coordination": 6.8, "bond_A": 2.166, "bader_charge_e": 2.69, "mean_born_charge_e": 5.32, "shift_against_O_pm_per_MV_per_cm": 1.18}, "O": {"coordination": 3.4, "bond_A": 2.167, "bader_charge_e": -1.37, "mean_born_charge_e": -2.65}}, "mean_stress_in_the_plane_GPa": 2.4, "anions'_mean_tetragonal_shift_along_a_b_c_A": [0.17, 0.07, 0.06], "vacancies'_and_guest_anions'_sites": [{"what": "anion vacancy", "bonded_sites": ["Gd", "Hf", "Hf", "Zr"], "nearest_dopant_A": 2.1, "nearest_vacancy_A": 5.7}, {"what": "anion vacancy", "bonded_sites": ["Hf", "Hf", "Zr", "Zr"], "nearest_dopant_A": 4.2, "nearest_vacancy_A": 5.7}], "effective_polar_frequency_per_cm": 245, "ions'_part_of_the_permittivity_33": {"linear": 26.1, "between fields of ±1 MV/cm": 26.9}}}, "monoclinic (P2₁/c)": {"orientation": "It has its long axis (when stress-free) along the film's normal and its twofold axis in the film's plane.", "mean_static_permittivity": {"r²SCAN+rVV10": 18.2, "r²SCAN": 18.7, "PBEsol": 19.1, "LDA": 18.1}, "static_permittivity_normal_to_the_film": {"r²SCAN+rVV10": 15.9, "r²SCAN": 16.3, "PBEsol": 16.6, "LDA": 15.7}, "static_permittivity's_principal_values": {"r²SCAN+rVV10": [15.6, 19.2, 19.9], "r²SCAN": [16.1, 19.8, 20.4], "PBEsol": [16.4, 20.1, 20.9], "LDA": [15.5, 18.9, 19.8]}, "mean_optical_permittivity": {"r²SCAN+rVV10": 4.63, "r²SCAN": 4.6, "PBEsol": 5.01, "LDA": 5.03}, "gap_eV": {"r²SCAN+rVV10": 4.11, "r²SCAN": 4.16, "PBEsol": 3.65, "LDA": 3.62, "HSE06": 5.21}, "lattice_constants_A": {"r²SCAN+rVV10": [5.267, 5.087, 5.315], "r²SCAN": [5.285, 5.098, 5.339], "PBEsol": [5.257, 5.08, 5.319], "LDA": [5.206, 5.044, 5.27]}, "what_explains_them_in_r²SCAN+rVV10": {"angles_deg": [98.2, 90.2, 90.0], "volume_per_cation_site_A3": 35.24, "density_g_per_cm3": 7.948, "by_element": {"Gd": {"coordination": 6.7, "bond_A": 2.309, "bader_charge_e": 2.2, "mean_born_charge_e": 3.99, "shift_against_O_pm_per_MV_per_cm": 0.53}, "Hf": {"coordination": 6.5, "bond_A": 2.117, "bader_charge_e": 2.71, "mean_born_charge_e": 5.12, "shift_against_O_pm_per_MV_per_cm": 0.45}, "Zr": {"coordination": 6.5, "bond_A": 2.135, "bader_charge_e": 2.67, "mean_born_charge_e": 5.19, "shift_against_O_pm_per_MV_per_cm": 0.47}, "O": {"coordination": 3.3, "bond_A": 2.14, "bader_charge_e": -1.36, "mean_born_charge_e": -2.59}}, "mean_stress_in_the_plane_GPa": -1.2, "vacancies'_and_guest_anions'_sites": [{"what": "anion vacancy", "bonded_sites": ["Gd", "Hf", "Zr"], "nearest_dopant_A": 2.1, "nearest_vacancy_A": 5.5}, {"what": "anion vacancy", "bonded_sites": ["Hf", "Hf", "Zr"], "nearest_dopant_A": 3.5, "nearest_vacancy_A": 5.5}], "effective_polar_frequency_per_cm": 337, "ions'_part_of_the_permittivity_33": {"linear": 11.4, "between fields of ±1 MV/cm": 11.4}}}}, "r²SCAN+rVV10_structure_of_the_polar_phase": {"cell_A": [[10.535, 0.0, 0.0], [0.0, 10.174, 0.0], [0.009, 0.114, 10.275]], "fractional_positions": {"Gd": "0.9867 0.9971 0.0009; 0.7620 0.4833 0.7311; 0.5009 0.4905 0.4983; 0.5125 0.2538 0.2481", "Hf": "0.9838 0.9893 0.5065; 0.0188 0.7578 0.2496; 0.9920 0.4942 0.4932; 0.0175 0.2584 0.7514; 0.7353 0.7562 0.5020; 0.7600 0.2519 0.4850; 0.4970 0.7668 0.7453; 0.5111 0.7529 0.2423; 0.4821 0.4942 0.0060; 0.5086 0.2625 0.7681; 0.2602 0.9900 0.2478; 0.2327 0.7575 0.9985; 0.2291 0.7552 0.5025; 0.2314 0.2653 0.0061", "Zr": "0.0157 0.7556 0.7537; 0.9825 0.4932 0.9983; 0.0200 0.2605 0.2514; 0.7640 0.9899 0.7506; 0.7625 0.9908 0.2628; 0.7400 0.7699 0.0188; 0.7674 0.4917 0.2492; 0.7351 0.2609 0.9995; 0.4805 0.9930 0.9983; 0.4788 0.9774 0.4814; 0.2594 0.9967 0.7483; 0.2683 0.4922 0.7499; 0.2653 0.4916 0.2519; 0.2386 0.2597 0.5040", "O": "0.8569 0.8506 0.8766; 0.8808 0.8486 0.6273; 0.8657 0.8575 0.3827; 0.8757 0.8536 0.1397; 0.9230 0.5968 0.8237; 0.8259 0.5863 0.5436; 0.9368 0.5909 0.3117; 0.8141 0.5942 0.0653; 0.8719 0.3450 0.8741; 0.8971 0.3525 0.6149; 0.8783 0.3597 0.3695; 0.8849 0.3618 0.1236; 0.9271 0.0922 0.8098; 0.8185 0.0858 0.5789; 0.9199 0.1036 0.3425; 0.8092 0.1055 0.1004; 0.6126 0.8616 0.8738; 0.6235 0.9046 0.6199; 0.6115 0.8696 0.3742; 0.6307 0.9020 0.1287; 0.6086 0.6463 0.6317; 0.6754 0.6481 0.3340; 0.5726 0.6602 0.0718; 0.6094 0.3970 0.8738; 0.6335 0.3236 0.6184; 0.6427 0.3818 0.3707; 0.6362 0.3991 0.1171; 0.6748 0.1483 0.8241; 0.6571 0.1207 0.3763; 0.5645 0.1601 0.0525; 0.3583 0.8608 0.8715; 0.3772 0.8567 0.6191; 0.3619 0.8456 0.3740; 0.3832 0.8553 0.1218; 0.4402 0.5986 0.8324; 0.3272 0.6044 0.5850; 0.4313 0.5890 0.3087; 0.3184 0.5966 0.0720; 0.3661 0.3600 0.8799; 0.3852 0.3518 0.6362; 0.3622 0.3572 0.3794; 0.3737 0.3628 0.1214; 0.4307 0.0877 0.8185; 0.3431 0.0998 0.5721; 0.4248 0.0694 0.3157; 0.3165 0.0927 0.0725; 0.1185 0.8871 0.8678; 0.1333 0.8932 0.6214; 0.1112 0.8951 0.3747; 0.1393 0.8843 0.1280; 0.1813 0.6527 0.8263; 0.0701 0.6557 0.5768; 0.1795 0.6562 0.3305; 0.0644 0.6623 0.0707; 0.1164 0.3924 0.8756; 0.1391 0.3946 0.6251; 0.1201 0.3915 0.3754; 0.1317 0.4028 0.1258; 0.1802 0.1572 0.8312; 0.0783 0.1502 0.5808; 0.1815 0.1543 0.3275; 0.0750 0.1700 0.0845"}}, "notes_on_the_results": {"doubts": ["In every method the tetragonal cell has distorted with the cell's own period, and only 48 to 52% of the Hf and Zr that could have eight bonds keep them. That can halve its permittivity."]}, "run_times": ["one phase's search with PET-MAD, and its r²SCAN+rVV10 relaxations in our DFT code, 3 runs (94 atoms): 1,445 to 1,863 s each on 4 vCPUs (AMD EPYC).", "one phase's search with PET-MAD, and its r²SCAN+rVV10 relaxations in our DFT code, 3 runs (94 atoms): 2,095 to 2,806 s each on 8 vCPUs (AMD EPYC).", "one phase's r²SCAN+rVV10 relaxations in our DFT code as a clamped film, with starts and steps from PET-MAD, 3 runs (94 atoms): 302 to 1,212 s each on 8 vCPUs (Intel Xeon).", "r²SCAN+rVV10 relaxations and responses to fields and strains, for 3 phases, in our DFT code (94 atoms): 7,284 s on 16 vCPUs (AMD EPYC).", "the phases relaxed again in r²SCAN, in our DFT code, with steps from PET-MAD (94 atoms): 424 s on 8 vCPUs (Intel Xeon).", "r²SCAN relaxations and responses to fields and strains, for 3 phases, in our DFT code (94 atoms): 3,016 s on 16 vCPUs (Intel Xeon).", "the phases relaxed again in PBEsol, in our DFT code, with steps from PET-MAD (94 atoms): 289 s on 8 vCPUs (Intel Xeon).", "PBEsol relaxations and responses to fields and strains, for 3 phases, in our DFT code (94 atoms): 2,070 s on 16 vCPUs (Intel Xeon).", "the phases relaxed again in LDA, in our DFT code, with steps from PET-MAD (94 atoms): 276 s on 8 vCPUs (Intel Xeon).", "LDA relaxations and responses to fields and strains, for 3 phases, in our DFT code (94 atoms): 2,285 s on 16 vCPUs (Intel Xeon).", "HSE06 single points in our DFT code, with a search for lower electronic states (94 atoms): 30 s on one H100."]}